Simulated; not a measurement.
{"formula": "NaIrF6", "space_group": "C2/m", "property": "orbital make-up of the electronic states", "method": {"name": "r²SCAN, with Löwdin's projections of the states", "program": "our DFT code", "known_error": "In our tests on 61 crystals, our DFT code and VASP agreed within 0.05 eV on a centre and 1 point on a share nine times in ten, but another choice of orbitals often changes a share by 10 to 60% of itself, and typically moves a centre by 0.1 eV, or by 0.3 for an early metal's d and 0.7 for a metal's p."}, "notes": ["Our DFT code projects the states on free atoms' orbitals, made orthogonal by Löwdin's method, and our own script averages over energy, so counts and shares are approximate.", "A shell's centre is the mean energy of the middle 80% of its filled states, over all its element's atoms, and its marks are the means around their 10% and 90% points. Its count includes its share of the bonds, so a formally empty shell has one too.", "What a shell has below the lowest energy that is counted, as in the 2s bands of N, O and F, is left out, so its count can be short.", "Energies are from the valence-band top, and states are counted down to −12 eV. A shell may have gaps between its marks, so its centre is a mean and needn't be a level. Weight in a distant band can pull a mark far out, and the centre too.", "The shares of the highest filled and the lowest empty state are means over any states that are degenerate with them. Those within 0.3 eV can differ, since a flatter band nearby can outweigh that state.", "The rest of the states lies in shells that aren't named, such as most elements' outer s, or in no orbital, as between the atoms. Most metals' empty p shells aren't projected on, so their neighbours' counts and shares take in part of that weight.", "These states are calculated without spin–orbit coupling, which would split Ir 5d.", "The remaining notes are on the crystal's structure and ground state.", "The magnetic orders were compared without spin–orbit coupling, which is strong on Ir, and can change which is lowest.", "r²SCAN can choose the wrong magnetic order, or give one to a crystal that really has none."], "caution": "The crystal's structure or ground state is in some doubt; see the notes after the results.", "values": {"filled_shells": {"Ir 5d": {"electrons_per_atom": 6.0, "centre_eV": -4.83, "lower_mark_eV": -7.6, "upper_mark_eV": -0.3}, "F 2p": {"electrons_per_atom": 5.5, "centre_eV": -4.26, "lower_mark_eV": -6.9, "upper_mark_eV": -2.6}}, "shares_within_0.3_eV_of_the_valence_band_top_percent": {"Ir 5d": 58, "F 2p": 41, "the rest": 1}, "shares_within_0.3_eV_of_the_conduction_band_bottom_percent": {"Ir 5d": 62, "F 2p": 36, "the rest": 1}, "shares_of_the_highest_filled_state_percent": {"Ir 5d": 57, "F 2p": 41, "the rest": 1}, "shares_of_the_lowest_empty_state_percent": {"Ir 5d": 63, "F 2p": 35, "the rest": 2}}, "structure": {"cell": {"a": 9.503, "b": 5.935, "c": 5.499, "beta": 124.37}, "sites": [["Na", "2a", 0, 0, 0], ["Ir", "2d", 0, 0.5, 0.5], ["F", "4i", 0.2733, 0, 0.4031], ["F", "8j", 0.0602, 0.2725, 0.7802]], "relaxed_in": "r²SCAN", "starting_structure": "a calculated one from the Alexandria database"}, "ground_state": {"method": "r²SCAN", "program": "our DFT code", "energy_above_hull_meV_per_atom": 5, "magnetic_order": "antiferromagnetic", "kind_of_order_is_decided_in_this_method": false}, "notes_on_the_results": {"notes": ["The remaining notes are on the crystal's structure and ground state.", "The crystal's relaxation began in space group Fm-3m with 8 atoms in the primitive cell, and didn't keep that symmetry.", "The crystal lies 5 meV per atom above another structure of this formula, one built by analogy with a form of LiIrF₆, in space group R-3.", "The magnetic order is undecided, since the lowest states are too close to rank with confidence.", "The gap depends on the order: in r²SCAN and on the same k-points, another state, with a net moment of 2.0 μB per formula unit, has a gap that is 0.10 eV narrower.", "The ground state's band edges weren't searched for again with spin–orbit coupling, so its gap with that may be too wide.", "Without a U, the gap in r²SCAN of a compound with moments on an open d shell can be several times too narrow.", "By the formula's charges, its Ir has four 5d electrons, and in an octahedron spin–orbit coupling usually leaves such an ion with no moment (J = 0). So the real crystal may well have no moments on Ir, and no order of them. In our tests K₂OsBr₆ and Ba₂YIrO₆ kept their moments even with the coupling, though both are really non-magnetic (Warzanowski et al., doi:10.1103/PhysRevB.108.125120, 2023; and Hammerath et al., arXiv:1707.06027, 2017)."]}, "run_times": {"this_property": ["Our DFT code, r²SCAN single point with density of states (32 atoms, 75 k-points, 600-point k-mesh for the density of states, spin-polarised): 2.0 min on 16 vCPUs (AMD EPYC)."]}}